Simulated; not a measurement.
{"formula": "Mn3PS8", "space_group": "R-3m", "property": "electronic permittivity and Born charges", "method": {"name": "HSE06 perturbation theory, with the ions held, on the structure from r²SCAN+rVV10, in its magnetic order", "program": "dft", "known_error": "In our tests of HSE06 on 15 magnetic insulators, beside four in which it gave no value or didn't finish, the electronic permittivity was typically 6% from the measured one, and no crystal's mean error was much over 10%, except in two compounds of Eu, whose values were 20 and 51% too high, but no tested crystal was made of layers or chains."}, "notes": ["The indices and the reflectance, at normal incidence, hold well below the gap and above the vibrations, and the polarisability is by Clausius and Mossotti's relation. A single permittivity is a mean over directions, and the single index and the reflectance follow from the mean electronic permittivity. The principal indices are listed lowest first, and the birefringence is their spread.", "Tensors have x along a and y in the plane of a and b, and a Born tensor is that of the atom at its site's listed position, with a row for each direction of the field. An element's sites are numbered in the structure's order.", "The structure's stability wasn't tested in HSE06.", "The remaining notes are on the crystal's structure and ground state.", "Without a U, the gap in r²SCAN+rVV10 of a compound with moments on an open d shell can be several times too narrow.", "r²SCAN+rVV10 can choose the wrong magnetic order, or give one to a crystal that really has none."], "caution": "Some of these results are doubtful; see the notes after them.", "structure": {"cell": {"a": 6.658, "c": 17.195}, "sites": [["Mn", "9d", 0.5, 0, 0.5], ["P", "3b", 0, 0, 0.5], ["S", "6c", 0, 0, 0.2434], ["S", "18h", 0.1642, 0.8358, 0.5744]], "relaxed_in": "r²SCAN+rVV10", "starting_structure": "a calculated one from the Alexandria database"}, "values": {"electronic_permittivity": 15.2, "refractive_index": 3.9, "principal_refractive_indices": [2.54, 4.427, 4.427], "birefringence": 1.887, "reflectance_below_the_gap": 0.35, "electronic_polarisability_Å3_per_formula_unit": 43.4, "electronic_permittivity_tensor": [[19.6, 0, 0], [0, 19.6, 0], [0, 0, 6.45]], "born_charges_e": [{"site": "Mn", "mean": 2.97, "tensor": [[4.49, 0, 0], [0, 4.12, 0.3], [0, 0.08, 0.31]]}, {"site": "P", "mean": 5.36, "tensor": [[7.61, 0, 0], [0, 7.61, 0], [0, 0, 0.88]]}, {"site": "S1", "mean": -1.64, "tensor": [[-2.34, 0, 0], [0, -2.34, 0], [0, 0, -0.23]]}, {"site": "S2", "mean": -1.83, "tensor": [[-2.55, -0.16, 0.67], [-0.16, -2.73, -0.39], [-0.01, 0.01, -0.23]]}]}, "ground_state": {"method": "r²SCAN+rVV10", "program": "dft", "energy_above_hull_meV_per_atom": 29, "magnetic_order": "antiferromagnetic"}, "notes_on_the_results": {"notes": ["Those differ slightly, which adds to the error of any difference between the runs, and can by itself fail a check.", "The field's first k-mesh was too coarse, so HSE06's response is from a finer one.", "Where the gap without exact exchange is narrow or closed, as it is here, HSE06's electronic permittivity can be far off."]}, "run_times": {"this_property": ["HSE06 single point (24 atoms, 25 k-points, spin-polarised): 41 s on 16 vCPUs (AMD EPYC).", "HSE06 DFPT permittivity and Born charges with their ground state (24 atoms, 25 k-points, spin-polarised): 34 min on 32 vCPUs (AMD EPYC).", "PBEsol+U single point, 12 runs (24 atoms, spin-polarised): from 7 s (16 k-points, light settings) to 23 s (25 k-points) on 4 vCPUs, summing to 2.7 min.", "PBEsol+U single point (24 atoms, 242 k-points, spin-polarised): 10 s on 16 vCPUs (AMD EPYC).", "PBEsol+U search for the lowest filling of the orbitals, 2 runs (24 atoms, 16 k-points, spin-polarised, light settings): 16 to 25 s each on 4 vCPUs.", "PBEsol+U single point with band energies (24 atoms, 242 k-points, bands at 68 k-points, spin-polarised): 33 s on 16 vCPUs (AMD EPYC).", "HSE06 DFPT permittivity and Born charges with their ground state (24 atoms, 81 k-points, further k-points of its own for the field's response, spin-polarised): 66 min on 32 vCPUs (AMD EPYC).", "Together these used 54 vCPU-hours."]}}